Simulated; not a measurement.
{"formula": "RbCoF3", "space_group": "Pm-3m", "property": "relaxed structure and ground state", "method": {"name": "vdW-DF-cx", "program": "VASP 6.6.1", "in_general": "The crystal is relaxed with density functional theory in VASP, a plane-wave PAW code, using vdW-DF-cx, a nonlocal van der Waals functional, with spin. DFT starts from a learned potential's guess (PET-MAD or PET-OMat) where that lies near the starting structure, and from the starting structure too where the guess goes far. A few collinear magnetic orders are tried wherever a moment survives, and the relaxation keeps the starting symmetry unless such an order lowers it. All this is at 0 K, for perfectly ordered crystals, without zero-point energy, spin–orbit coupling or a Hubbard U. VASP gives the energies, forces and stresses, and our own optimiser moves the atoms and the cell, with the stress corrected for the finite cutoff.", "caveats": ["This functional's exchange is a GGA's, which makes a magnetic insulator's gap far too narrow, or closes it. In our test rev-vdW-DF2 gave NiCl₂ 1.0 eV, where HSE06 gave 4.2."]}, "notes": ["This functional's exchange is a GGA's, which makes a magnetic insulator's gap far too narrow, or closes it. In our test rev-vdW-DF2 gave NiCl₂ 1.0 eV, where HSE06 gave 4.2."], "values": {"volume_Å3_per_atom": 13.87, "density_g_per_cm3": 4.82, "formation_energy_eV_per_atom": -2.223, "band_gap_eV": 0.51, "least_direct_gap_eV": 0.53, "magnetic_order": "antiferromagnetic", "net_spin_moment_μB_per_formula_unit": 0.0, "largest_atomic_spin_moment_μB": 2.48}, "structure": {"cell": {"a": 4.109}, "sites": [["Rb", "1a", 0, 0, 0], ["Co", "1b", 0.5, 0.5, 0.5], ["F", "3c", 0, 0.5, 0.5]], "relaxed_in": "vdW-DF-cx", "starting_structure": "a calculated one from the Materials Cloud three-dimensional crystals database, as copied in the data set Massive Atomic Diversity", "before_relaxation": {"space_group": "Pm-3m", "cell": {"a": 4.081}, "sites": [["Rb", "1a", 0, 0, 0], ["Co", "1b", 0.5, 0.5, 0.5], ["F", "3c", 0, 0.5, 0.5]]}}, "notes_on_the_results": {"notes": ["Relaxed RbCoF₃: space group Pm-3m, 5 atoms in the primitive cell, 13.87 Å³ per atom, 4.82 g/cm³", "Neighbours: Rb has 12 F at 2.91 Å [RbF₁₂ cuboctahedron]. Co has 6 F at 2.05 Å [CoF₆ octahedron]. F has 2 Co at 2.05 Å (180° apart) and 4 Rb at 2.91 Å. The shortest Rb–Co distance is 3.56 Å.", "Formation energy: −2.223 eV per atom, from bcc Rb (space group Im-3m), ferromagnetic hcp Co (space group P6_3/mmc) and F₂ molecules.", "Magnetism: antiferromagnetic, with no net moment. Spins are opposed in all of the Co–Co pairs at 4.11 Å and in none at 5.81 Å. The spins form alternating (111) layers, 2.4 Å apart. The pairs that F bridges at over 140° are Co–F–Co at 4.11 Å (180°), all opposed. The moments within atomic spheres, whose radii are about 0.4 of each atom's shortest bond and so grow with it, are Co ±2.48 μB.", "This is the lowest state found from 19 collinear starts. On one structure close to the final one, rougher runs with fewer k-points give the states these energies in meV per Co, by the share of Co–Co pairs that are opposed: this order (all at 4.11 Å), −125; 2/3 at 4.11 Å, −27; 1/3 at 4.11 Å, −27; parallel, 0. With each relaxed and with the full k-points, this state lies 123 meV per Co below parallel spins. In the list, the states at −27 and 0 are metals.", "The starting symmetry leaves electrons in a partly filled degenerate level, so strains that split it were tried too, and led to this state. Parallel spins weren't found with it split alike, so the difference between the two isn't a coupling of spins alone, and isn't counted as one.", "Band gap (vdW-DF-cx): 0.51 eV, indirect. The least direct gap is 0.53 eV. That is in the zone of the magnetic cell, which is twice as large as the crystal's primitive cell and folds its bands."]}, "run_times": {"this_calculation": ["VASP, vdW-DF-cx single point, 23 runs: from 23 s (5 atoms, 54 k-points, spin-polarised, light settings) to 3.3 min (10 atoms, 320 k-points, spin-polarised) on 16 vCPUs, summing to 26 min.", "VASP, vdW-DF-cx single point (20 atoms, 64 k-points, spin-polarised, light settings): 4.8 min on 32 vCPUs (AMD EPYC).", "The learned potential PET-OMat, finite-difference Hessian to precondition DFT's relaxation, 6 runs: from 9 s (5 atoms) to 14 s (10 atoms) on 4 vCPUs (Intel Xeon), summing to 66 s.", "VASP, vdW-DF-cx relaxation, 6 runs (spin-polarised): from 86 s (5 atoms, 7×7×7 k-mesh, 3 steps) to 44 min (10 atoms, 5×5×5 k-mesh, 10 steps) on 16 vCPUs, summing to 85 min.", "VASP, vdW-DF-cx single point with band energies (10 atoms, 5×5×5 k-mesh, bands at 132 k-points, spin-polarised): 7.6 min on 16 vCPUs (AMD EPYC).", "Together these used 34 vCPU-hours."]}}